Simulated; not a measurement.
{"formula": "Zr7Zn", "space_group": "Fm-3m", "property": "relaxed structure and formation energy", "method": {"name": "r²SCAN", "program": "dft", "known_error": "On alloys and other crystals with few anions or none in our tests, it missed measured formation enthalpies by 0.05 eV per atom and volumes by 1.5% on average. Its competing phases and elements may have used any of our builds. Put on one zero, their energies agreed within 0.13 meV per atom in nine of ten, but about one magnetic run in fifty ended in another state."}, "notes": ["A learned potential took the relaxation's first steps, and DFT finished it. No distortion of lower symmetry was looked for, except any that an order of spins or orbitals brings, so the crystal may be unstable against one.", "The hull is built from a list of measured and predicted phases of these elements, in the same method. Most of those were relaxed by a learned potential and then loosely by DFT, which in a few left the potential's cell as it was.", "In our tests the cohesive energies of 22 transition metals missed by 0.4 eV per atom on average, and a compound carries its elements' errors in proportion.", "The states at the Fermi level are averaged over about 0.1 eV.", "A label such as Zr1 counts that element's sites, in the structure's order.", "The formation energy is relative to ω-Zr (lower in r²SCAN than its usual form) and hcp Zn."], "structure": {"cell": {"a": 8.92}, "sites": [["Zr", "4a", 0, 0, 0], ["Zr", "24d", 0, 0.25, 0.25], ["Zn", "4b", 0.5, 0.5, 0.5]], "relaxed_in": "r²SCAN", "before_relaxation": {"source": "a calculated one from the Alexandria database", "space_group": "Fm-3m", "cell": {"a": 8.927}, "sites": [["Zr", "4a", 0, 0, 0], ["Zr", "24d", 0, 0.25, 0.25], ["Zn", "4b", 0.5, 0.5, 0.5]]}}, "values": {"formation_energy_eV_per_atom": 0.055, "energy_above_hull_meV_per_atom": 136, "cohesive_energy_eV_per_atom": 5.11, "band_gap_eV": 0.0, "states_at_fermi_level_per_eV_per_atom": 1.59, "unenhanced_sommerfeld_coefficient_mJ_per_K2_per_mol_of_atoms": 3.75, "density_g_per_cm3": 6.59, "volume_Å3_per_atom": 22.18, "magnetic_order": "none", "dimensions_of_bonding": 3, "is_polar": false, "nearest_neighbours_Å": {"Zr–Zn": 3.15, "Zr–Zr": 3.15}, "neighbours": {"Zr1": "12 Zr at 3.15 Å [cuboctahedron]", "Zr2": "10 Zr at 3.15 Å and 2 Zn at 3.15 Å [cuboctahedron]", "Zn": "12 Zr at 3.15 Å [cuboctahedron]"}, "lowest_mixture_of_other_formulas": [{"formula": "Zr", "share_of_atoms": 0.75}, {"formula": "ZrZn", "space_group": "Pm-3m", "share_of_atoms": 0.25, "formation_energy_eV_per_atom": -0.322, "structure_is_from": "the Materials Project"}], "energy_above_that_mixture_meV_per_atom": 136}, "notes_on_the_results": {"notes": ["Another structure of this formula, one from Alexandria in space group P4/mmm, lies 68 meV per atom below the crystal. That structure has a formation energy of −0.012 eV per atom and 22.0 Å³ per atom, and is listed with 8 atoms in its primitive cell. On its own mesh of k-points, that structure's gap is zero in r²SCAN.", "No lower state came from starting with parallel or opposed spins."]}, "run_times": {"relaxation_and_ground_state": ["The learned potential PET-MAD, first guess at the structure, which DFT may not use (8 atoms): 10 s on 4 vCPUs (AMD EPYC).", "r²SCAN single point, 16 runs: from 10 s (8 atoms, 6×6×6 k-mesh, spin-polarised, light settings) to 72 s (16 atoms, 108 k-points, spin-polarised, light settings) on 4 vCPUs (Intel Xeon), summing to 6.3 min.", "r²SCAN relaxation (8 atoms, 6×6×6 k-mesh, 4 steps): 14 s on 4 vCPUs (Intel Xeon).", "r²SCAN single point with band energies (8 atoms, 7×7×7 k-mesh, bands at 68 k-points): 19 s on 4 vCPUs (Intel Xeon).", "Together these used 28 vCPU-minutes."]}}